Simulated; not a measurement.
{"formula": "BaCO3", "space_group": "C2/m", "property": "relaxed structure and formation energy", "method": {"name": "r²SCAN", "program": "dft", "known_error": "On oxides and halides in our tests, it missed measured formation enthalpies by 0.07 eV per atom and volumes by 1% on average. Its competing phases and elements may have used any of our builds. Put on one zero, their energies agreed within 0.13 meV per atom in nine of ten, but about one magnetic run in fifty ended in another state."}, "notes": ["The hull is built from a list of measured and predicted phases of these elements, in the same method. Most of those were relaxed by a learned potential and then loosely by DFT, which in a few left the potential's cell as it was.", "A label such as Ba1 counts that element's sites, in the structure's order.", "The formation energy is relative to bcc Ba, graphite and O₂ molecules.", "The gap in r²SCAN is typically 20 to 30% too narrow, by our tests."], "structure": {"cell": {"a": 7.396, "b": 5.282, "c": 8.914, "beta": 115.69}, "sites": [["Ba", "2a", 0, 0, 0], ["Ba", "2d", 0, 0.5, 0.5], ["C", "4i", 0.1892, 0, 0.7329], ["O", "4i", 0.2107, 0, 0.5983], ["O", "8j", 0.1755, 0.2113, 0.8007]], "relaxed_in": "r²SCAN", "before_relaxation": {"source": "a calculated one from the Materials Project", "space_group": "C2/m", "cell": {"a": 7.524, "b": 5.369, "c": 9.061, "beta": 113.82}, "sites": [["Ba", "2a", 0, 0, 0], ["Ba", "2d", 0, 0.5, 0.5], ["C", "4i", 0.2063, 0, 0.7341], ["O", "4i", 0.2098, 0, 0.593], ["O", "8j", 0.2009, 0.2099, 0.8047]]}}, "values": {"formation_energy_eV_per_atom": -2.417, "energy_above_hull_meV_per_atom": 34, "cohesive_energy_eV_per_atom": 6.05, "band_gap_eV": 4.79, "gap_is_direct": false, "least_direct_gap_eV": 4.83, "density_g_per_cm3": 4.18, "volume_Å3_per_atom": 15.69, "magnetic_order": "none", "dimensions_of_bonding": 3, "is_polar": false, "nearest_neighbours_Å": {"C–O": 1.28, "Ba–O": 2.64}, "neighbours": {"Ba1": "8 O (4 at 2.75 and 4 at 2.84 Å)", "Ba2": "10 O (2 at 2.64, 4 at 2.86 and 4 at 3.00 Å)", "C": "3 O (1 at 1.28 and 2 at 1.29 Å)", "O1": "1 C at 1.28 Å and 3 Ba (1 at 2.64 and 2 at 3.00 Å)", "O2": "1 C at 1.29 Å and 3 Ba (1 at 2.75, 1 at 2.84 and 1 at 2.86 Å)"}, "shortest_distances_of_other_pairs_Å": {"Ba–C": 3.24}, "lowest_mixture_of_other_formulas": [{"formula": "Ba2(CO2)(CO3)(C2O4)", "space_group": "P-1", "share_of_atoms": 0.75, "formation_energy_eV_per_atom": -1.961, "structure_is_from": "the Materials Project"}, {"formula": "BaO2", "space_group": "I4/mmm", "share_of_atoms": 0.15, "formation_energy_eV_per_atom": -2.087, "structure_is_from": "the Materials Project"}, {"formula": "BaO", "space_group": "Fm-3m", "share_of_atoms": 0.1, "formation_energy_eV_per_atom": -2.759, "structure_is_from": "the Materials Project"}], "energy_above_that_mixture_meV_per_atom": -357}, "measured": ["Measured on BaCO3 (Pnma): density 4.3 g/cm³ (synthetic).", "Measured on BaCO3 (Pnma): density 4.29 g/cm³ (293 K).", "Measured on BaCO3 (witherite, Pnma): density 4.3 g/cm³.", "Measured on BaCO3 (witherite, Pnma): formation enthalpy -1213 kJ/mol.", "Measured on BaCO3 (Pnma): formation enthalpy -1216 kJ/mol (298 K).", "Measured on BaCO3 (witherite, Pnma): formation enthalpy -1216.3 kJ/mol (298 K).", "Measured on BaCO3 (Pnma): volume 15.19 Å³/atom (diffraction).", "Measured on BaCO3 (Pnma): volume 15.23 Å³/atom (diffraction).", "Measured on BaCO3 (Pnma): volume 15.23 Å³/atom (298 K, diffraction)."], "notes_on_the_results": {"notes": ["DFT reaches this structure both by itself and after a learned potential has taken the relaxation's first steps. No distortion of lower symmetry was looked for, except any that an order of spins or orbitals brings, so the crystal may be unstable against one.", "Through its 8 O, Ba1 shares edges with 6 Ba and 2 C, and corners with 4 Ba and 4 C. Through its 10 O, Ba2 shares edges with 8 Ba and 4 C, and corners with 4 Ba and 2 C. Through its 3 O, C shares edges with 3 Ba, and corners with 3 Ba.", "The crystal lies 34 meV per atom above another structure of this formula, a measured one (COD 9013804) in space group Pnma. That structure has a formation energy of −2.450 eV per atom and 15.3 Å³ per atom, and is listed with 20 atoms in its primitive cell. On its own mesh of k-points, that structure's gap is 5.0 eV in r²SCAN.", "No moments survive from a start with parallel spins.", "The band gap is indirect, from a point near k = (0.73, 0, 0.06) to Γ. The least direct gap lies at Γ. Here k is in the reciprocal axes of the conventional cell."]}, "run_times": {"relaxation_and_ground_state": ["The learned potential PET-MAD, first guess at the structure, which DFT may not use (10 atoms): 16 s on 4 vCPUs (Intel Xeon).", "r²SCAN single point, 3 runs (10 atoms): from 9 s (60 k-points, spin-polarised) to 12 s (300 k-points) on 4 vCPUs (AMD EPYC), summing to 30 s.", "r²SCAN relaxation, 2 runs (10 atoms, 6 steps): 11 s (60 k-points) and 11 s (48 k-points) on 4 vCPUs (AMD EPYC).", "r²SCAN single point with band energies, 3 runs (10 atoms, 60 k-points): from 7 s (bands at 16 k-points) to 17 s (bands at 132 k-points) on 4 vCPUs (AMD EPYC), summing to 32 s.", "Together these used 6.7 vCPU-minutes."]}}